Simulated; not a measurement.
{"formula": "Tl2Hg3S4", "space_group": "C2/c", "property": "relaxed structure and ground state", "method": {"name": "SCAN", "program": "VASP 6.6.1", "in_general": "The crystal is relaxed with density functional theory in VASP, a plane-wave PAW code, using SCAN, a meta-GGA functional, with spin. DFT starts from a learned potential's guess (PET-MAD or PET-OMat) where that lies near the starting structure, and from the starting structure too where the guess goes far. A few collinear magnetic orders are tried wherever a moment survives, and the relaxation keeps the starting symmetry unless such an order lowers it. All this is at 0 K, for perfectly ordered crystals, without zero-point energy, spin–orbit coupling, a Hubbard U or long-range dispersion forces. VASP gives the energies, forces and stresses, and our own optimiser moves the atoms and the cell, with the stress corrected for the finite cutoff.", "caveats": ["Spin–orbit coupling, which is left out, may narrow this gap. In our tests on 202 insulators with thallium, pooled over methods from PBE and r²SCAN to hybrids and G₀W₀, it took 0.15 eV off the gap in the median, and up to 1.0."]}, "structure": {"cell": {"a": 11.811, "b": 6.679, "c": 13.415, "beta": 114.56}, "sites": [["Tl", "8f", 0.1829, 0.0763, 0.0572], ["Hg", "4e", 0, 0.1185, 0.25], ["Hg", "8f", 0.0542, 0.3921, 0.6526], ["S", "8f", 0.0833, 0.3412, 0.4227], ["S", "8f", 0.1743, 0.1192, 0.7493]], "relaxed_in": "SCAN", "starting_structure": "a measured one from the Crystallography Open Database", "before_relaxation": {"space_group": "C2/c", "cell": {"a": 11.493, "b": 6.695, "c": 12.937, "beta": 114.98}, "sites": [["Tl", "8f", 0.174, 0.0785, 0.0494], ["Hg", "4e", 0, 0.1252, 0.25], ["Hg", "8f", 0.0616, 0.3869, 0.6522], ["S", "8f", 0.0871, 0.3527, 0.4256], ["S", "8f", 0.1787, 0.1093, 0.7566]]}}, "values": {"volume_Å3_per_atom": 26.74, "density_g_per_cm3": 7.86, "formation_energy_eV_per_atom": -0.276, "band_gap_eV": 1.91, "least_direct_gap_eV": 2.07, "magnetic_order": "none"}, "measured": ["Measured at an unlisted temperature: a = 11.493 Å, b = 6.695 Å, c = 12.937 Å and β = 114.98° (Johnsen et al., Chemistry of Materials, 2011; COD 4000817). The relaxed volume is 6.7% larger. In the measured cell, the relaxed fractional coordinates put every atom within 0.11 Å of its measured place."], "notes_on_the_results": {"notes": ["Relaxed Tl₂Hg₃S₄: space group C2/c, 18 atoms in the primitive cell, 26.74 Å³ per atom, 7.86 g/cm³", "Neighbours: Tl has 4 S at 2.93 to 3.26 Å and 1 Tl at 3.50 Å [TlS₄, all to one side, with angles of 74 to 161°; 1 more S at 3.71 Å]. Hg1 has 4 S (2 at 2.58 and 2 at 2.60 Å) [HgS₄ tetrahedron, angles 105 to 111°]. Hg2 has 4 S (2 at 2.34, 1 at 3.26 and 1 at 3.29 Å, the nearest two 170° apart) [HgS₄, with angles of 83 to 170°; 2 more S at 3.91 to 3.92 Å]. S1 has 3 Hg (1 at 2.34, 1 at 2.58 and 1 at 3.26 Å, the nearest two 97° apart) and 2 Tl at 3.09 and 3.26 Å. S2 has 2 Hg at 2.34 and 2.60 Å (100° apart) and 2 Tl at 2.93 and 3.17 Å. The shortest Hg–Hg distance is 3.35 Å and Tl–Hg 3.70 Å.", "Formation energy: −0.276 eV per atom, from hcp Tl (space group P6_3/mmc), simple cubic Hg (space group Pm-3m; SCAN puts this form 1 meV per atom lower than α-Hg) and orthorhombic S₈ (space group Fddd).", "Magnetism: no moments survive from a start with parallel spins.", "Band gap (SCAN): 1.91 eV, indirect, from the zone-boundary point k = (0.5, 0.5, 0) to Γ. The least direct gap is 2.07 eV, at the zone-boundary point k = (0.5, 0.5, 0). Spin–orbit coupling, which is left out, may narrow this gap. In our tests on 202 insulators with thallium, pooled over methods from PBE and r²SCAN to hybrids and G₀W₀, it took 0.15 eV off the gap in the median, and up to 1.0. Here k is in the reciprocal axes of the conventional cell."]}, "run_times": {"this_calculation": ["VASP, SCAN single point (18 atoms, 15 k-points, spin-polarised, light settings): 12 min on 4 vCPUs (AMD EPYC).", "The learned potential PET-OMat, finite-difference Hessian to precondition DFT's relaxation, 2 runs (18 atoms): 10 s each on 4 vCPUs (AMD EPYC).", "VASP, SCAN relaxation, 2 runs (18 atoms): 11 min (50 k-points, 3 steps) and 22 min (15 k-points, 9 steps) on 16 vCPUs.", "VASP, SCAN single point with band energies (18 atoms, 24 k-points, bands at 75 k-points): 22 min on 16 vCPUs (AMD EPYC).", "Together these used 15 vCPU-hours."]}}